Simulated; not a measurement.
{"material": "amorphous Hf₀.₆Zr₀.₄O₂ on GaN", "family": "amorphous insulators on GaN and silicon carbide", "design": {"channel": "GaN", "host": "Hf", "guest": "Zr", "share": 0.4, "nitrogen": 0}, "what": "one cell of amorphous Hf₀.₆Zr₀.₄O₂", "formula": "Hf20Zr13O66", "method": "Quenched from the melt with the learned potential PET-MAD, which also gave the vibrations, and relaxed with its cell in r²SCAN (our DFT code). The gap with vibrations is from one snapshot, so its difference from the gap at rest is noisy. A gap is at Γ. It passes over one filled level for every 20 anions, and up to as many empty ones that are spread over fewer than ten atoms. The optical permittivity is from r²SCAN in VASP.", "check_against_measurements": {"summary": "Barriers for holes were compared with 18 photoemission values from three groups, mostly of simple oxides on GaN. A change of insulator within one group's values was 0.63 eV off, against 1.03 eV for predicting no change, but among the metal oxides alone it was hardly better than predicting no change. Barriers for electrons failed the same check (1.6 eV off, no better than no change), and oxynitrides, the interface's own dipole and the other properties are unchecked.", "properties": {"barrier for holes": {"bar": "missed, with an error in a change of 0.63 eV, where 0.5 was allowed and predicting no change gives 1.03", "least_change_taken_as_resolved": "0.65 eV"}}, "failed": {"barrier for electrons": "an error in a change of 1.63 eV, against a bar of 0.50 and 1.60 for predicting no change"}}, "known_limit": "Against 12 measured cases on GaN and SiC, ten of this method's conduction edges were within about 0.8 eV, as often high as low. MgO's was about 3 eV too low, and that of an oxide of Al and Ti 1.5 eV too high. So a change in the barrier for electrons between insulators was no better than predicting none.", "caveats": ["By our own rule, a cell is partly crystallised if its cations' strongest Bragg peak is over half a perfect crystal's. Glassy ones have 0.15 to 0.4 of it, and some lie between.", "The hybrid's gaps of these glasses can miss those of real films by about 2 eV either way. Silica's is 9.9 eV against a measured 8.9 (Afanas'ev and Stesmans, 2000), and MgO's barriers on GaN are 2.3 eV for holes and 0.1 for electrons, against a measured 1.2 and 2.8 (Supardan and colleagues, 2019)."], "quench_ps": 13.8, "partly_crystallised": false, "density_g_cm3": 7.631, "optical_permittivity_zz": 4.362, "gap_ev": {"r2scan": 4.346, "hse06": 5.437, "dielectric_dependent_pbe0": 6.003, "dielectric_dependent_pbe0_with_vibrations": 5.864}, "cations": {"Hf": {"anions_around": 6.4, "median_bond_angstrom": 2.107}, "Zr": {"anions_around": 6.615, "median_bond_angstrom": 2.118}}, "largest_force_left_ev_angstrom": 0.023, "structure_from_learned_potential": {"lattice_angstrom": [[10.864, 0.0, 0.0], [0.0, 10.864, 0.0], [0.0, 0.0, 10.864]], "sites_fractional": [["Hf", 0.1985, 0.0261, 0.4192], ["O", 0.9328, 0.1658, 0.1207], ["O", 0.6198, 0.9597, 0.5047], ["O", 0.6682, 0.9778, 0.7844], ["Hf", 0.4629, 0.5305, 0.9212], ["Zr", 0.9087, 0.4543, 0.2716], ["Zr", 0.4235, 0.9588, 0.1266], ["Hf", 0.4868, 0.6228, 0.2752], ["O", 0.255, 0.1953, 0.3662], ["O", 0.5875, 0.7726, 0.6838], ["O", 0.8408, 0.0472, 0.6245], ["Hf", 0.1236, 0.3249, 0.8468], ["O", 0.8035, 0.7964, 0.4648], ["O", 0.0646, 0.3673, 0.2354], ["O", 0.4917, 0.4688, 0.7439], ["Zr", 0.9631, 0.7124, 0.4168], ["Hf", 0.7039, 0.4367, 0.751], ["O", 0.8125, 0.0259, 0.3598], ["Hf", 0.7871, 0.1636, 0.7614], ["O", 0.7883, 0.7189, 0.0098], ["O", 0.5024, 0.2685, 0.3232], ["O", 0.8202, 0.0808, 0.9299], ["O", 0.0174, 0.2448, 0.5172], ["O", 0.071, 0.6088, 0.2213], ["O", 0.3613, 0.1425, 0.1269], ["Hf", 0.1963, 0.766, 0.6127], ["O", 0.8341, 0.3072, 0.6394], ["O", 0.0014, 0.6059, 0.9608], ["Zr", 0.7536, 0.8982, 0.9646], ["Hf", 0.6699, 0.8725, 0.33], ["Hf", 0.5122, 0.1044, 0.4452], ["O", 0.0503, 0.0927, 0.3241], ["O", 0.848, 0.5404, 0.7099], ["O", 0.2793, 0.5672, 0.9812], ["Hf", 0.4623, 0.2923, 0.1273], ["Hf", 0.9635, 0.7206, 0.0969], ["O", 0.4275, 0.3379, 0.9389], ["Hf", 0.4428, 0.2741, 0.7506], ["O", 0.0006, 0.1967, 0.8257], ["O", 0.3333, 0.6501, 0.5916], ["Hf", 0.9245, 0.0006, 0.2156], ["O", 0.1549, 0.7713, 0.4255], ["O", 0.136, 0.0602, 0.086], ["O", 0.6543, 0.5034, 0.2843], ["O", 0.3945, 0.779, 0.1762], ["Zr", 0.2614, 0.7587, 0.9199], ["Zr", 0.5103, 0.6309, 0.5783], ["O", 0.625, 0.7294, 0.2019], ["O", 0.0014, 0.8353, 0.2631], ["O", 0.6477, 0.4884, 0.5712], ["O", 0.1754, 0.4311, 0.5072], ["O", 0.1556, 0.3289, 0.0248], ["Zr", 0.0248, 0.0498, 0.9468], ["O", 0.5398, 0.7305, 0.4216], ["O", 0.8168, 0.4285, 0.1077], ["Zr", 0.1638, 0.2065, 0.1928], ["Hf", 0.7001, 0.582, 0.1047], ["O", 0.5329, 0.9966, 0.2872], ["O", 0.1372, 0.9725, 0.833], ["O", 0.1533, 0.7775, 0.0708], ["O", 0.2723, 0.9474, 0.2739], ["O", 0.4443, 0.7129, 0.8819], ["O", 0.143, 0.716, 0.7861], ["O", 0.436, 0.0791, 0.7715], ["O", 0.3482, 0.9221, 0.9585], ["O", 0.6538, 0.5279, 0.917], ["Zr", 0.8546, 0.1716, 0.4749], ["O", 0.3545, 0.042, 0.5273], ["Hf", 0.6274, 0.3803, 0.4192], ["Hf", 0.9593, 0.6594, 0.786], ["O", 0.8514, 0.636, 0.2287], ["Hf", 0.4935, 0.8999, 0.8203], ["O", 0.6603, 0.2042, 0.4956], ["Hf", 0.7393, 0.8805, 0.6341], ["O", 0.4583, 0.4958, 0.4231], ["O", 0.8492, 0.8119, 0.783], ["O", 0.6246, 0.2186, 0.0944], ["Zr", 0.258, 0.0387, 0.7116], ["O", 0.509, 0.5123, 0.1075], ["O", 0.1428, 0.9545, 0.5831], ["Zr", 0.1914, 0.4929, 0.134], ["O", 0.9425, 0.9024, 0.0301], ["O", 0.072, 0.4623, 0.7454], ["O", 0.9349, 0.5285, 0.444], ["O", 0.3033, 0.3657, 0.217], ["O", 0.6233, 0.2514, 0.7497], ["O", 0.7562, 0.9273, 0.163], ["O", 0.572, 0.9204, 0.9973], ["Hf", 0.0004, 0.4146, 0.58], ["O", 0.8, 0.323, 0.8759], ["O", 0.8086, 0.3231, 0.3591], ["Hf", 0.3182, 0.3641, 0.4272], ["O", 0.3281, 0.8623, 0.7252], ["O", 0.2977, 0.5942, 0.2612], ["Zr", 0.2164, 0.7658, 0.2468], ["O", 0.423, 0.2801, 0.5607], ["O", 0.2517, 0.2329, 0.7559], ["Zr", 0.7908, 0.2549, 0.0436], ["O", 0.0142, 0.7017, 0.5985]]}, "structure_after_r2scan": {"lattice_angstrom": [[11.173, 0.306, 0.365], [0.306, 10.454, -0.065], [0.365, -0.065, 10.848]], "sites_fractional": [["Hf", 0.1555, 0.0748, 0.4557], ["O", 0.8956, 0.1435, 0.1159], ["O", 0.6097, 0.9544, 0.5058], ["O", 0.6561, 0.9891, 0.7627], ["Hf", 0.4689, 0.5366, 0.9223], ["Zr", 0.9204, 0.4425, 0.2584], ["Zr", 0.4658, 0.9504, 0.1183], ["Hf", 0.4794, 0.6316, 0.2687], ["O", 0.2399, 0.2189, 0.3739], ["O", 0.5851, 0.7666, 0.679], ["O", 0.8355, 0.031, 0.6038], ["Hf", 0.1249, 0.3715, 0.8912], ["O", 0.8049, 0.7823, 0.4553], ["O", 0.0743, 0.3462, 0.2244], ["O", 0.4916, 0.4838, 0.7385], ["Zr", 0.9743, 0.6945, 0.4189], ["Hf", 0.6971, 0.4379, 0.7317], ["O", 0.7868, 0.0192, 0.3508], ["Hf", 0.7584, 0.1475, 0.7415], ["O", 0.844, 0.6846, 0.9743], ["O", 0.5032, 0.2664, 0.3207], ["O", 0.8342, 0.0665, 0.8975], ["O", 0.0362, 0.2202, 0.5409], ["O", 0.0621, 0.594, 0.2508], ["O", 0.3855, 0.1352, 0.1275], ["Hf", 0.1812, 0.7693, 0.6227], ["O", 0.8269, 0.2963, 0.619], ["O", 0.0535, 0.5329, 0.0122], ["Zr", 0.7789, 0.8857, 0.953], ["Hf", 0.6724, 0.8629, 0.3266], ["Hf", 0.5044, 0.1076, 0.4489], ["O", 0.002, 0.082, 0.3574], ["O", 0.844, 0.5366, 0.7004], ["O", 0.2878, 0.5686, 0.9707], ["Hf", 0.4728, 0.2997, 0.1224], ["Hf", 0.9809, 0.7026, 0.0998], ["O", 0.4472, 0.339, 0.9357], ["Hf", 0.4331, 0.2867, 0.7486], ["O", 0.0039, 0.2492, 0.9129], ["O", 0.326, 0.6541, 0.5933], ["Hf", 0.9176, 0.992, 0.2192], ["O", 0.1458, 0.7667, 0.4358], ["O", 0.1104, 0.0624, 0.1122], ["O", 0.65, 0.5029, 0.2656], ["O", 0.3905, 0.8047, 0.2006], ["Zr", 0.2617, 0.7754, 0.9152], ["Zr", 0.5017, 0.6328, 0.5733], ["O", 0.6148, 0.7356, 0.1768], ["O", 0.0034, 0.8231, 0.262], ["O", 0.6458, 0.4906, 0.5551], ["O", 0.164, 0.4426, 0.5108], ["O", 0.2171, 0.3212, 0.0373], ["Zr", 0.0243, 0.0619, 0.96], ["O", 0.5455, 0.7311, 0.4132], ["O", 0.8257, 0.4206, 0.0963], ["Zr", 0.2058, 0.1943, 0.189], ["Hf", 0.7078, 0.5787, 0.0946], ["O", 0.5362, 0.9944, 0.2891], ["O", 0.1569, 0.9845, 0.858], ["O", 0.1628, 0.7583, 0.0818], ["O", 0.2282, 0.9854, 0.2991], ["O", 0.4422, 0.7199, 0.8789], ["O", 0.1229, 0.7257, 0.8043], ["O", 0.4326, 0.0865, 0.7674], ["O", 0.3624, 0.9266, 0.9714], ["O", 0.6566, 0.535, 0.91], ["Zr", 0.852, 0.1643, 0.4629], ["O", 0.3351, 0.0608, 0.533], ["Hf", 0.6277, 0.3775, 0.4038], ["Hf", 0.9494, 0.6503, 0.7851], ["O", 0.8478, 0.6301, 0.2133], ["Hf", 0.4961, 0.9008, 0.8144], ["O", 0.6545, 0.2007, 0.4841], ["Hf", 0.7326, 0.8702, 0.6183], ["O", 0.4584, 0.505, 0.4182], ["O", 0.8329, 0.8096, 0.7729], ["O", 0.6327, 0.2184, 0.0825], ["Zr", 0.263, 0.0544, 0.718], ["O", 0.5073, 0.5112, 0.1059], ["O", 0.1392, 0.9621, 0.6088], ["Zr", 0.2015, 0.5023, 0.14], ["O", 0.9567, 0.8893, 0.0213], ["O", 0.0548, 0.4717, 0.7519], ["O", 0.9329, 0.509, 0.4427], ["O", 0.3185, 0.3759, 0.2273], ["O", 0.6091, 0.2569, 0.7261], ["O", 0.7693, 0.8987, 0.1542], ["O", 0.595, 0.907, 0.9771], ["Hf", 0.9991, 0.4063, 0.587], ["O", 0.7801, 0.3098, 0.8468], ["O", 0.8112, 0.3197, 0.3493], ["Hf", 0.3158, 0.3815, 0.4279], ["O", 0.3276, 0.8643, 0.7332], ["O", 0.2946, 0.6127, 0.2628], ["Zr", 0.2086, 0.8003, 0.2591], ["O", 0.4154, 0.2924, 0.5585], ["O", 0.2451, 0.258, 0.7746], ["Zr", 0.794, 0.2551, 0.0191], ["O", 0.0091, 0.6957, 0.6072]]}, "run_times": ["r²SCAN and HSE06 on the channel's crystal in our DFT code (4 atoms): 11 s on 16 vCPUs (Intel Xeon).", "melt, quench and vibrations of the glass with PET-MAD, 6 runs (99 atoms): 1,323 to 3,395 s each on 4 vCPUs (AMD EPYC, Intel Xeon).", "r²SCAN relaxation of the glass in our DFT code, 6 runs (99 atoms): 97 to 280 s each on 16 vCPUs (AMD EPYC, Intel Xeon).", "levels of the glass in our DFT code, once with HSE06 and twice with dielectric-dependent PBE0, 6 runs (99 atoms): 339 to 911 s each on 16 vCPUs (AMD EPYC, Intel Xeon).", "melt and quench of the insulator on the channel with PET-MAD, 10 runs (282 atoms): 814 to 1,412 s each on 16 vCPUs (AMD EPYC, Intel Xeon).", "r²SCAN relaxation of the stack in our DFT code, 10 runs (372 atoms): 387 to 1,200 s each on 16 vCPUs (AMD EPYC, Intel Xeon)."]}